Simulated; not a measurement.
{"formula": "WTe2", "space_group": "P6_3/mmc", "property": "surface energy and band edges", "of": {"face": "(0 0 0 1)", "termination": "Te, with W at 1.80 Å beneath it as cut"}, "method": {"name": "r²SCAN+rVV10 on a slab, with HSE06 for the band edges that are marked so", "program": "dft", "known_error": "In our tests on ten faces, ionisation energies were on average 0.4 eV off in HSE06 and 0.8 in r²SCAN, and up to 1.1 and 1.7 too low (MgO), and seven faces' affinities 0.3 and 0.4 eV off on average, and up to 0.9 and 1.2; the surface energy is untested."}, "notes": ["Layers, chains or molecules can stay where the learned potential left them, with forces under the limit, so the outer atoms' moves are unsure.", "The cut breaks no bond between nearest neighbours.", "The slab is bare and stoichiometric. A learned potential (PET-OMat) chose its cut and starting positions, from which r²SCAN+rVV10 relaxed it, with its middle held. A reconstruction may have been missed.", "The remaining notes are on the crystal's structure and ground state.", "A real form can lie above another if it is made at high pressure or temperature. DFT can also misrank two forms, as r²SCAN puts rutile above anatase, and hcp Co above bcc.", "Without spin–orbit coupling, a narrow gap in r²SCAN+rVV10 of a compound of Sb, Te, Hg or Tl can be too wide as well as too narrow.", "With spin–orbit coupling a gap in r²SCAN+rVV10 is usually too narrow, so it needn't be nearer the real one than the gap without."], "caution": "The crystal's structure or ground state is in some doubt; see the notes after the results.", "structure": {"cell": {"a": 3.539, "c": 14.212}, "sites": [["W", "2c", "1/3", "2/3", 0.25], ["Te", "4f", "1/3", "2/3", 0.6234]], "relaxed_in": "r²SCAN+rVV10", "starting_structure": "a calculated one from the Materials Project", "slab": {"atoms": 12, "thickness_A": 28.4, "surface_cell": {"a": 3.54, "b": 3.54, "gamma": 120.0}}}, "values": {"surface_energy_J_per_m2": 0.2, "cleavage_energy_meV_per_A2": 24.7, "ionisation_energy_eV": 4.79, "electron_affinity_eV": 3.82, "ionisation_energy_hse06_eV": 4.88, "electron_affinity_hse06_eV": 3.64, "gap_at_face_eV": 0.97, "tensile_surface_stress_averaged_over_directions_N_per_m": 0.0, "outer_atoms_move_out_from_slab_middle_A": {"Te": -0.01}}, "ground_state": {"method": "r²SCAN+rVV10", "program": "dft", "energy_above_hull_meV_per_atom": 30, "magnetic_order": "none"}, "notes_on_the_results": {"notes": ["The values leave out spin–orbit coupling, which takes the crystal's gap from 0.97 to 0.78 eV, and can move both band edges.", "The remaining notes are on the crystal's structure and ground state.", "The crystal lies 30 meV per atom above another structure of this formula, one from the Materials Project in space group Pmn2_1."]}, "run_times": {"this_property": ["The learned potential PET-OMat, first guess at the structure, which DFT may not use (6 atoms): 15 s on 4 vCPUs (AMD EPYC).", "The learned potential PET-OMat, screening and relaxations of candidate slabs (at most 128 atoms, 14 faces): 3.3 min on 16 vCPUs (Intel Xeon).", "r²SCAN+rVV10 relaxation in a fixed cell, 2 runs (25 k-points, cell with vacuum): 4 s (6 atoms, 4 steps) and 9 s (12 atoms, 2 steps) on 4 vCPUs (AMD EPYC).", "r²SCAN+rVV10 single point, 4 runs: from 3 s (6 atoms, 36 k-points, cell with vacuum) to 9 s (12 atoms, 36 k-points, cell with vacuum) on 4 vCPUs, summing to 21 s.", "r²SCAN+rVV10 single point with band energies, 3 runs: from 5 s (6 atoms, 72 k-points, bands at 1 k-point) to 16 s (12 atoms, 36 k-points, bands at 19 k-points, cell with vacuum) on 4 vCPUs (AMD EPYC), summing to 27 s.", "HSE06 single point with band energies (6 atoms, 128 k-points, bands at 2 k-points): 15 s on 16 vCPUs (AMD EPYC).", "HSE06 single point (6 atoms, 16 k-points, cell with vacuum): 10 s on 16 vCPUs (AMD EPYC).", "Together these used 65 vCPU-minutes."]}}